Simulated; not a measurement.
{"material": "amorphous SiO₂/largely crystalline HfO₂ with an oxide layer of 75% La and 25% Dy", "family": "dipole layers between amorphous silica and largely crystalline hafnia", "design": {"dopant": "La", "codopant": "Dy", "share": 25}, "added_cations_1e14_per_cm2": {"Dy": 1.81, "La": 5.44}, "method": "Learned potentials made this structure. NEP89 quenched the two films, and PET-MAD relaxed them, and then, with every mass set to 25 u, melted the middle of the stack at 5000 K, held it at 3200 K for 4.5 ps, cooled it to 1400 K in 9 ps and then to 100 K, and relaxed it. r²SCAN in our DFT code at 500 eV (PAW, Γ point, dipole correction) then relaxed it for up to 12 steps, towards 0.12 eV/Å. Atoms tagged 0 stayed where the potentials put them, and those tagged 2 moved as one body. The undoped stacks' and crystalline oxides' values were calculated beforehand in our DFT code, with the same PAW files. A threshold shift is the vacuum step of a blank, which is the same stack with a layer of HfO₂, less this stack's. The learned potential is poor for open 4f shells, so it melted Y in place of Dy, and only the DFT relaxation tells the two apart. There Dy is trivalent, with its 4f electrons held in the core, so their levels are left out of the gap.", "check_against_measurements": "This method missed its check: for six elements, differences between mean shifts were 0.32 V off, where 0.25 was allowed and predicting no change gives 0.44. That supports a large change's direction, and not its size. The other quantities are unchecked. Measured with Dy alone, in other stacks: about −0.25 V from a 1 nm cap, of which an unknown share reached the interface (Van Elshocht et al., Journal of Vacuum Science and Technology B 27, 209, 2009).", "limits": "There is no silicon channel, gate metal or fixed charge, and the layer was put at the interface by hand. The potentials have no explicit long-range electrostatics. PET-MAD's energies favour large dipoles more than r²SCAN's do, so it probably exaggerates differences between layers. The slab's free faces can set its gap. The melt's height is fixed by an assumed volume for each oxide, which the added thickness mostly repeats.", "note": "This is one small glass. Its step scatters from glass to glass by 0.6 to 1.2 V, depending on the layer, so only the mean of many is a prediction. A state's shares are as our DFT code divides it among the atoms, and another division would give other shares.", "caution": "Some of these results are doubtful; see the notes after them.", "zero_of_the_shifts": "The blank only adds HfO₂ to HfO₂, which should shift nothing, yet its vacuum step lies 0.26 ± 0.05 V from that of the stack with no layer, for an unknown cause. So the zero of these shifts is unsure by about that much, and those from the blank were mostly more negative than the measured ones.", "threshold_shift_of_all_cells_V": {"mean": -0.62, "standard_error": 0.06, "cells": 127, "mean_from_the_stack_with_no_layer": -0.359}, "r2SCAN": {"vacuum_step_hafnia_less_silica_eV": -1.551, "slab_gap_eV": 3.784, "highest_filled_state_shares": {"O": 0.93, "Si": 0.03, "Hf": 0.0, "La": 0.02, "Dy": 0.02}, "lowest_empty_state_shares": {"O": 0.4, "Si": 0.0, "Hf": 0.6, "La": 0.0, "Dy": 0.0}, "threshold_shift_V": -0.009, "largest_force_left_eV_per_angstrom": 0.441, "dopants": {"Dy": {"effective_coordination_number": 5.93, "oxygen_bond_angstrom": 2.293, "share_of_its_oxygens_on_Si": 0.46, "share_of_its_oxygens_on_Hf": 0.38}, "La": {"effective_coordination_number": 5.73, "oxygen_bond_angstrom": 2.488, "share_of_its_oxygens_on_Si": 0.52, "share_of_its_oxygens_on_Hf": 0.44}}, "Si_O_Si_bridges": 41, "oxygens_on_one_Si": 15, "O_O_bonds": 0}, "structure_from_the_learned_potentials": {"cell_angstrom": [10.5, 10.5, 29.0], "elements": "O O Si O O O O Si Si O O Si O O O Si O O Si Si Si O O Si O O O Si O O Si Si O O O O O Si Si O O O Si Si O O Si O O Si O O O O O O O O O Si O Si Si O O O O Si Si O O Si O Hf O Hf O Hf Hf O O Hf Hf O O O O Hf O O O O O O O Hf O Hf O Hf O Hf O O Hf O O Hf O O O Hf O Hf O O O O O Hf O O O Hf O O O O Hf Hf O Hf Hf Hf O O O Hf O O O O O Hf O La O O O La O O O O Dy O La O O La Dy La O La", "tags": "01110100010100111001001000001100110001001010111011101010000110101111011111221112112122221122211211111212211122222222111112111212122112122221122211111111111111111111", "positions_angstrom": [[2.293, 9.936, 7.006], [7.8, 1.053, 9.835], [7.805, 6.117, 12.137], [5.348, 5.272, 10.302], [10.026, 10.475, 7.211], [0.966, 5.841, 12.099], [7.614, 9.796, 5.902], [3.198, 8.731, 6.412], [0.568, 2.601, 8.479], [5.107, 2.293, 14.672], [9.346, 1.275, 5.114], [5.318, 10.006, 12.057], [1.461, 1.271, 8.487], [9.196, 4.045, 5.246], [0.613, 4.043, 14.472], [6.74, 5.455, 9.501], [8.394, 1.51, 14.177], [6.15, 9.936, 8.058], [1.002, 10.329, 7.905], [0.865, 2.926, 15.617], [3.392, 6.002, 7.288], [3.493, 7.612, 7.564], [2.583, 6.222, 9.973], [0.441, 7.893, 5.611], [5.853, 1.203, 6.096], [0.282, 7.858, 7.253], [1.754, 5.787, 7.354], [6.083, 5.442, 6.553], [7.688, 6.356, 10.495], [5.526, 10.452, 10.497], [0.398, 6.431, 8.063], [9.341, 2.633, 6.035], [7.516, 3.967, 9.51], [3.351, 4.099, 11.054], [2.081, 8.043, 5.339], [0.166, 2.857, 6.937], [4.703, 9.292, 5.93], [2.896, 4.645, 9.601], [6.062, 10.117, 6.441], [10.09, 9.16, 5.03], [1.381, 2.17, 19.109], [6.029, 2.026, 8.557], [4.816, 4.907, 11.817], [9.2, 10.286, 5.806], [0.959, 9.452, 9.244], [1.547, 3.748, 9.223], [0.44, 9.516, 10.772], [9.614, 5.577, 7.468], [9.389, 9.217, 10.931], [4.272, 2.252, 13.298], [9.81, 2.65, 9.477], [6.267, 6.156, 7.996], [8.89, 5.065, 12.743], [4.55, 5.86, 6.086], [0.714, 0.391, 11.639], [10.116, 6.56, 5.099], [7.469, 5.895, 5.78], [5.995, 3.833, 6.557], [8.076, 2.392, 7.014], [6.35, 0.557, 9.244], [8.093, 7.452, 13.025], [9.087, 5.544, 5.891], [8.308, 2.634, 10.088], [3.85, 4.76, 8.257], [4.393, 8.681, 12.289], [1.348, 8.271, 11.43], [8.613, 8.063, 15.755], [1.303, 6.753, 10.829], [6.465, 2.39, 7.039], [8.481, 2.548, 11.7], [0.179, 6.596, 9.633], [4.03, 7.501, 13.431], [4.63, 4.493, 18.241], [8.092, 0.311, 19.848], [4.607, 0.468, 21.96], [8.099, 1.73, 23.539], [8.11, 9.601, 18.212], [1.167, 5.966, 19.892], [2.815, 3.439, 18.337], [6.345, 2.881, 23.968], [5.159, 3.36, 12.444], [7.048, 8.498, 14.493], [9.845, 4.316, 22.437], [0.608, 9.603, 18.04], [4.606, 5.718, 21.955], [9.852, 0.44, 23.914], [1.095, 0.474, 21.956], [4.601, 6.978, 23.537], [6.344, 4.532, 20.264], [1.121, 4.714, 18.323], [9.854, 8.131, 23.966], [8.102, 8.446, 22.153], [4.603, 8.445, 22.148], [10.185, 9.508, 13.92], [9.856, 4.558, 20.336], [4.599, 1.73, 23.54], [6.334, 9.658, 20.298], [4.545, 5.97, 19.699], [4.832, 7.193, 18.011], [6.268, 3.206, 18.556], [5.282, 7.59, 14.502], [1.096, 1.731, 23.538], [6.723, 10.064, 15.638], [1.096, 3.198, 22.147], [1.098, 6.981, 23.533], [4.291, 1.95, 18.467], [0.675, 1.4, 15.087], [10.045, 3.374, 18.612], [6.355, 0.44, 23.911], [4.598, 3.192, 22.145], [2.848, 5.688, 23.899], [9.851, 9.568, 22.44], [8.094, 5.724, 21.956], [2.847, 4.311, 22.434], [8.096, 3.197, 22.149], [1.09, 5.721, 21.953], [8.131, 4.184, 18.467], [6.325, 7.024, 20.13], [6.752, 9.827, 12.806], [9.644, 8.053, 17.604], [10.012, 6.989, 19.37], [2.849, 8.128, 23.965], [6.498, 1.672, 19.842], [4.703, 0.442, 19.774], [2.828, 10.156, 20.149], [6.349, 5.688, 23.912], [9.811, 9.816, 20.407], [6.349, 8.13, 23.97], [6.377, 8.304, 18.588], [6.354, 9.564, 22.442], [8.107, 0.473, 21.958], [0.937, 0.262, 19.636], [8.06, 5.789, 19.777], [6.347, 4.315, 22.439], [2.898, 4.523, 20.26], [9.846, 2.882, 23.966], [2.849, 0.439, 23.907], [8.1, 6.978, 23.541], [2.848, 2.88, 23.964], [4.982, 9.85, 18.135], [9.433, 1.511, 19.024], [1.101, 8.448, 22.143], [9.845, 5.69, 23.909], [2.852, 9.564, 22.44], [2.757, 7.059, 19.551], [8.893, 0.726, 16.138], [2.629, 7.853, 14.181], [3.246, 10.17, 15.826], [4.43, 0.71, 12.707], [7.386, 3.403, 13.705], [10.049, 3.007, 16.649], [6.37, 5.415, 12.562], [2.682, 2.408, 13.305], [2.258, 3.105, 16.466], [8.91, 0.212, 12.377], [6.86, 2.142, 17.004], [2.836, 8.345, 17.041], [3.96, 6.047, 12.665], [7.864, 6.971, 18.106], [1.928, 10.419, 13.82], [5.083, 0.814, 16.309], [10.474, 7.234, 14.126], [0.648, 7.376, 16.486], [0.87, 3.577, 12.304]]}, "structure_after_r2SCAN": {"cell_angstrom": [10.5, 10.5, 29.0], "elements": "O O Si O O O O Si Si O O Si O O O Si O O Si Si Si O O Si O O O Si O O Si Si O O O O O Si Si O O O Si Si O O Si O O Si O O O O O O O O O Si O Si Si O O O O Si Si O O Si O Hf O Hf O Hf Hf O O Hf Hf O O O O Hf O O O O O O O Hf O Hf O Hf O Hf O O Hf O O Hf O O O Hf O Hf O O O O O Hf O O O Hf O O O O Hf Hf O Hf Hf Hf O O O Hf O O O O O Hf O La O O O La O O O O Dy O La O O La Dy La O La", "tags": "01110100010100111001001000001100110001001010111011101010000110101111011111221112112122221122211211111212211122222222111112111212122112122221122211111111111111111111", "positions_angstrom": [[2.293, 9.936, 7.006], [7.682, 1.047, 9.965], [7.821, 5.936, 12.11], [5.383, 5.286, 10.269], [10.026, 10.475, 7.211], [0.882, 5.716, 11.999], [7.614, 9.796, 5.902], [3.198, 8.731, 6.412], [0.568, 2.601, 8.479], [4.707, 2.434, 14.647], [9.346, 1.275, 5.114], [5.204, 9.929, 11.977], [1.461, 1.271, 8.487], [9.196, 4.045, 5.246], [0.601, 4.405, 14.395], [6.764, 5.412, 9.466], [7.84, 1.42, 13.949], [6.15, 9.936, 8.058], [1.002, 10.329, 7.905], [0.62, 3.047, 15.242], [3.392, 6.002, 7.288], [3.493, 7.612, 7.564], [2.549, 6.223, 9.976], [0.441, 7.893, 5.611], [5.853, 1.203, 6.096], [0.282, 7.858, 7.253], [1.754, 5.787, 7.354], [6.083, 5.442, 6.553], [7.782, 6.197, 10.48], [5.328, 10.491, 10.444], [0.398, 6.431, 8.063], [9.341, 2.633, 6.035], [7.498, 3.903, 9.449], [3.417, 4.051, 10.955], [2.081, 8.043, 5.339], [0.166, 2.857, 6.937], [4.703, 9.292, 5.93], [2.87, 4.645, 9.583], [6.062, 10.117, 6.441], [10.09, 9.16, 5.03], [1.164, 1.994, 18.739], [6.029, 2.026, 8.557], [4.813, 4.816, 11.733], [9.2, 10.286, 5.806], [0.959, 9.417, 9.221], [1.495, 3.766, 9.23], [0.272, 9.445, 10.679], [9.614, 5.577, 7.468], [9.219, 9.194, 10.768], [4.12, 2.216, 13.157], [9.77, 2.564, 9.406], [6.267, 6.156, 7.996], [8.867, 4.94, 12.871], [4.55, 5.86, 6.086], [0.524, 0.34, 11.516], [10.116, 6.56, 5.099], [7.469, 5.895, 5.78], [5.995, 3.833, 6.557], [8.076, 2.392, 7.014], [6.27, 0.558, 9.253], [8.17, 7.331, 12.852], [9.087, 5.544, 5.891], [8.297, 2.617, 10.083], [3.85, 4.76, 8.257], [4.22, 8.637, 12.185], [1.161, 8.225, 11.443], [8.557, 7.787, 15.497], [1.241, 6.71, 10.812], [6.465, 2.39, 7.039], [8.647, 2.599, 11.656], [0.131, 6.596, 9.616], [3.962, 7.411, 13.309], [4.398, 4.307, 17.816], [7.887, 0.115, 19.424], [4.386, 0.263, 21.53], [7.878, 1.525, 23.109], [7.925, 9.402, 17.828], [0.961, 5.755, 19.461], [2.601, 3.225, 17.926], [6.124, 2.676, 23.538], [5.139, 3.255, 12.363], [7.041, 8.342, 14.233], [9.624, 4.111, 22.006], [0.389, 9.506, 17.588], [4.385, 5.513, 21.524], [9.631, 0.234, 23.483], [0.874, 0.268, 21.525], [4.38, 6.772, 23.106], [6.106, 4.336, 19.85], [0.899, 4.5, 17.902], [9.633, 7.926, 23.536], [7.881, 8.241, 21.722], [4.382, 8.24, 21.717], [9.791, 9.767, 13.962], [9.646, 4.333, 19.92], [4.378, 1.525, 23.109], [6.122, 9.455, 19.87], [4.335, 5.774, 19.275], [4.64, 6.99, 17.596], [6.03, 3.027, 18.146], [5.249, 7.506, 14.331], [0.875, 1.526, 23.107], [6.635, 9.848, 15.428], [0.874, 2.992, 21.716], [0.877, 6.776, 23.102], [4.082, 1.754, 18.064], [0.305, 1.824, 14.228], [9.82, 3.178, 18.214], [6.134, 0.235, 23.48], [4.377, 2.987, 21.714], [2.627, 5.483, 23.468], [9.63, 9.363, 22.009], [7.873, 5.518, 21.525], [2.626, 4.106, 22.003], [7.875, 2.991, 21.718], [0.869, 5.516, 21.522], [7.909, 4.008, 18.065], [6.106, 6.832, 19.715], [6.674, 9.612, 12.573], [9.488, 7.882, 17.311], [9.772, 6.785, 19.07], [2.628, 7.923, 23.534], [6.295, 1.456, 19.374], [4.495, 0.234, 19.34], [2.614, 9.952, 19.708], [6.128, 5.483, 23.482], [9.608, 9.614, 19.978], [6.128, 7.925, 23.539], [6.181, 8.107, 18.161], [6.133, 9.358, 22.011], [7.886, 0.268, 21.527], [0.727, 0.086, 19.222], [7.847, 5.598, 19.366], [6.126, 4.11, 22.008], [2.674, 4.32, 19.839], [9.625, 2.677, 23.536], [2.628, 0.234, 23.476], [7.879, 6.773, 23.11], [2.627, 2.675, 23.534], [4.788, 9.657, 17.704], [9.228, 1.306, 18.58], [0.88, 8.243, 21.712], [9.624, 5.484, 23.478], [2.631, 9.359, 22.009], [2.544, 6.854, 19.131], [8.791, 0.51, 15.734], [2.566, 7.693, 14.103], [2.985, 10.156, 15.521], [4.476, 0.613, 12.837], [7.057, 3.387, 14.061], [9.788, 2.908, 16.228], [6.367, 5.294, 12.541], [2.545, 2.263, 12.917], [1.984, 2.836, 16.097], [8.719, 0.268, 12.201], [6.639, 2.121, 16.525], [2.69, 8.195, 16.653], [3.95, 5.961, 12.571], [7.669, 6.776, 17.722], [1.682, 10.429, 13.592], [4.936, 0.629, 15.897], [10.417, 6.768, 14.026], [0.55, 7.125, 16.338], [0.505, 3.41, 12.17]]}, "notes_on_the_results": {"known_limit": "Where our DFT code holds a lanthanide's 4f shell in the core, it uses pslibrary's PAW files with an added f projector. That projector was set by agreement with VASP, so a repeat in VASP isn't wholly independent. "}, "run_times": ["melt and quench of 2 cells with the learned potential PET-MAD, 64 runs (164 atoms): 2,838 to 6,521 s each on 4 vCPUs (AMD EPYC, Intel Xeon).", "r²SCAN relaxation in our DFT code, 127 runs (164 atoms): 148 to 838 s each on 16 vCPUs (AMD EPYC, Intel Xeon).", "HSE06 single point in our DFT code, 4 runs (164 atoms): 502 to 893 s each on 16 vCPUs (AMD EPYC, Intel Xeon)."]}